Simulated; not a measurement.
{"property": "adsorption energy", "adsorbate": "SiMe3(NHSiMe3)", "adsorbate_name": "hexamethyldisilazane", "adsorbate_formula": "C6H19NSi2", "surface": "TiN(111), with a full layer of O in the places of the next N, and H on one O in three", "series": ["Adsorption of trimethylsilyl compounds, Me3SiX, on TiN(111), with a full layer of O in the places of the next N, and H on one O in three, changing the group X", "Adsorption of SiMe3(NHSiMe3) on the metals, nitrides and oxides that meet in selective deposition, changing the surface", "Adsorption of SiMe3(NHSiMe3) on TiN(111), changing how the surface is ended"], "definition": "The energy of the slab with one adsorbate, less those of the relaxed clean slab and the free adsorbate, so that a negative one means binding. It has no zero-point, thermal or spin–orbit term.", "method": "Plane-wave PAW DFT, with a dipole correction and Gaussian smearing of 0.2 eV, extrapolated to none. r²SCAN+rVV10 relaxed the slabs at a cutoff of 570 eV with a shifted 2×2 mesh, and their energies are single points with a shifted 3×3 mesh. rev-vdW-DF2 and vdW-DF2 each relaxed the lowest structure and its references again, with no search of its own (so a looser form may be lower in it) and with the slab scaled to its own lattice, at 510 eV (570 for vdW-DF2). The free adsorbate is in a box, at Γ with 0.01 eV of smearing, relaxed from a conformer that the learned potential OrbMol chose. The DFT code's cutoffs are the middle of a smooth edge, and its single points have its search for lower electronic states. The slab's runs have no spin.", "slab": "The slab was cut from the bulk crystal, with 7 atomic layers, of which 4 are Ti. The lowest 3 are held at the bulk's places. A held layer of O covers its back. Its pattern was then repeated in a wider cell. Its cell has 84 Ti, 63 N, 42 O and 7 H, and one adsorbate on one side, which is 0.62 per nm².", "search": "The learned potential PET-MAD with D3 and another learned potential proposed poses from 240 starts and 72 further moves. DFT took a few steps in 10 trials, and went on to relax 4. The search was for the whole molecule, and didn't look for its reactions, whose products may lie much lower. Starts were put in contact, so a barrier may lie between the gas and a structure here.", "known_errors": "This sort of face wasn't checked against measurements. On others r²SCAN+rVV10 mostly bound small adsorbates too strongly, with mean errors of 23% for atoms, radicals and CO on bare metals, 31% for other molecules there and 41% on bare conducting compounds. Against the RPA on its own structures, on Cu, Ru, Mo and TiN, r²SCAN+rVV10 bound molecules more strongly by 0.42 eV on average (44%, in 38 cases), and atoms and radicals by 0.45 eV (12%, in 17). rev-vdW-DF2 did so by 21% and 13%. In 70 random cases, two searches that were at least as thorough as this one differed by over 0.05 eV in five (by up to 1.2 eV, or about 50%), and in a sixth only one of them found a minimum with the molecule whole. So a lower structure is missed in a few per cent or more. In 25 cases, 1.3 to 2 times the area moved the energy by 0.02 eV on average (1%), and 0.19 at most. On ten metallic faces two more held layers moved CO's and O's energies by 0.06 eV on average (2%), and by 0.13 at most.", "notes": ["The full, ordered layer is an idealised ending."], "adsorption_energy_eV": {"r²SCAN+rVV10": -1.04, "rev-vdW-DF2": -0.94, "vdW-DF2": -0.89}, "agreement": "The 3 functionals agree on the sign. They span 0.15 eV, or 14% of r²SCAN+rVV10's value.", "log10_of_the_desorption_rate_per_s": {"about": "Only an estimate, which takes the binding energy for the barrier. Its prefactor of 1e16 per second is assumed, and could be off by two or three powers of ten. Each 0.1 eV of error in the energy is about another, and r²SCAN+rVV10 mostly binds too strongly, so the true rate is probably higher, and may lie outside the range. A reaction may come first.", "150 °C": {"r²SCAN+rVV10": 4, "range_over_the_functionals": [4, 5]}, "300 °C": {"r²SCAN+rVV10": 7, "range_over_the_functionals": [7, 8]}}, "in_r²SCAN+rVV10": {"geometry": {"about": "A bond here is a distance within 0.4 Å of the sum of two covalent radii, or 0.3 Å with H.", "binding": "No atom of it is within bonding distance of the surface. It accepts 1 hydrogen bond.", "hydrogen_bonds_ang": [{"surface O–H···N": 1.93}], "height_of_its_lowest_C_over_the_outermost_O_ang": 2.85, "its_most_changed_bonds_free_and_adsorbed_ang": {"Si–N": [[1.732, 1.764], [1.732, 1.764]]}, "largest_move_in_the_slab_but_for_H_ang": {"Ti": 0.02}, "shortest_distance_to_its_periodic_images_ang": 6.33}, "parts_of_the_energy_eV": {"straining_the_slab": 0.04, "straining_the_adsorbate": 0.15, "between_its_periodic_images_without_the_slab": 0.0, "joining_the_two_in_those_shapes": -1.23}, "rVV10's_term_within_the_whole_eV": -0.6, "bader_charges_e": {"net_on_the_adsorbate's_atoms": 0.06, "at_its_closest_bonds_before_and_after": {"surface H (which had bonds to 1 O)": [0.61, 0.63], "adsorbate N (which had bonds to 1 H and 2 Si)": [-1.99, -1.96]}}, "dipole_of_the_free_adsorbate_debye": 0.47, "work_function_clean_and_covered_eV": [3.53, 3.46], "d_band_centre_of_the_clean_site_from_the_fermi_level_eV": {"Ti": 0.75}, "other_relaxed_structures": [{"binding": "No atom of it is within bonding distance of the surface. It accepts 1 hydrogen bond.", "energy_from_the_same_zero_eV": -1.01}, {"binding": "No atom of it is within bonding distance of the surface. It donates 1 hydrogen bond and accepts 1 hydrogen bond.", "energy_from_the_same_zero_eV": -0.93}], "structure": {"about": "In Å, from the slab's nearest atom, with z along the outward normal.", "cell_ang": [[13.688, 0.0, 0.0], [-6.844, 11.855, 0.0], [0.0, 0.0, 34.0]], "adsorbate": ["Si -1.22 -1.06 2.47", "C -1.38 -1.05 4.34", "H -1.87 -0.15 4.71", "H -1.99 -1.90 4.64", "H -0.42 -1.15 4.86", "C -2.94 -1.18 1.77", "H -2.92 -0.94 0.71", "H -3.62 -0.49 2.27", "H -3.32 -2.20 1.90", "C -0.16 -2.52 2.00", "H -0.04 -2.60 0.92", "H -0.61 -3.44 2.38", "H 0.84 -2.44 2.44", "C 0.73 3.07 1.78", "Si 0.86 1.34 2.48", "C 0.82 1.50 4.35", "C 2.46 0.51 2.01", "N -0.49 0.41 1.82", "H 0.55 3.02 0.70", "H 1.67 3.61 1.95", "H -0.08 3.63 2.24", "H -0.15 1.85 4.71", "H 1.05 0.56 4.86", "H 1.57 2.23 4.65", "H 3.30 1.09 2.39", "H 2.56 0.41 0.93", "H 2.53 -0.49 2.44", "H -1.20 1.03 1.44"], "nearest_atoms_of_the_slab": ["H 0.00 0.00 0.00", "H -4.76 -1.76 -0.04", "H 1.06 4.97 -0.04", "O -2.83 0.49 -1.12", "O -0.89 2.74 -1.12", "O 1.07 -2.90 -1.12", "O 3.03 -0.64 -1.12", "O 2.05 2.18 -1.12", "O -1.86 -2.33 -1.12", "O -4.80 -1.77 -1.00", "O 1.07 5.00 -1.00", "H -0.87 -5.13 -0.04", "H 4.96 1.60 -0.04", "O 0.09 -0.07 -0.99", "Ti 0.43 1.68 -2.14", "Ti -1.60 -0.66 -2.14", "Ti -0.55 -3.38 -2.14", "Ti 3.27 1.03 -2.14", "O -0.88 -5.15 -1.00", "O 4.98 1.62 -1.00", "Ti -4.45 0.00 -2.14", "Ti -0.64 4.41 -2.13", "Ti 2.43 3.82 -2.14", "Ti -3.43 -2.95 -2.14", "Ti 1.44 -1.24 -2.12", "H -3.83 3.32 -0.04", "O -3.82 -4.59 -1.11"]}}, "as_the_other_functionals_relaxed_it": {"rev-vdW-DF2": {"lattice_longer_by_percent": 0.1, "distance_from_its_H_to_Ti_ang": 3.17}, "vdW-DF2": {"lattice_longer_by_percent": 2.5, "distance_from_its_H_to_Ti_ang": 3.27}}, "orbital_levels_from_the_vacuum_eV": {"about": "An empty level within 1.2 eV of the vacuum is left out.", "r²SCAN+rVV10": {"free_adsorbate": {"highest_filled": -5.75}}}, "runs_below": "They are those on the slab with its adsorbate, and any that ran out of memory. The references' had like inputs, and are left out with their warnings. The first steps were stopped after six on purpose, which the DFT code can call a failure.", "run_times": ["run in the DFT code that needed more memory, 3 runs: 43 to 287 s each on 8 vCPUs (AMD EPYC).", "relaxations with a learned potential, and not DFT, 2 runs (224 atoms): 4 to 111 s each on one shared H100.", "anneals by molecular dynamics, and relaxations with a learned potential, and not DFT (224 atoms): 52 s on one shared H100.", "search for poses with the learned potential PET-MAD-S 1.6.0 and D3 (224 atoms): 2,968 s on 16 vCPUs (AMD EPYC).", "r²SCAN+rVV10 first steps from several poses in the DFT code, 3 runs (224 atoms): 782 to 1,580 s each on 16 vCPUs (AMD EPYC).", "r²SCAN+rVV10 relaxation, 2 runs (224 atoms): 161 to 547 s each on 16 vCPUs (AMD EPYC).", "r²SCAN+rVV10 single point, 4 runs (224 atoms): 375 to 492 s each on 32 vCPUs (AMD EPYC).", "rev-vdW-DF2 relaxation (224 atoms): 206 s on 16 vCPUs (AMD EPYC).", "rev-vdW-DF2 single point (224 atoms): 129 s on 32 vCPUs (AMD EPYC).", "vdW-DF2 relaxation (224 atoms): 901 s on 16 vCPUs (AMD EPYC).", "vdW-DF2 single point (224 atoms): 142 s on 32 vCPUs (AMD EPYC)."]}